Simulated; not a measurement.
{"formula": "La2RhCu3", "space_group": "Pmm2", "property": "relaxed structure and formation energy", "method": {"name": "r²SCAN", "program": "dft", "known_error": "On alloys and other crystals with few anions or none in our tests, it missed measured formation enthalpies by 0.05 eV per atom and volumes by 1.5% on average. Its competing phases and elements may have used any of our builds. Put on one zero, their energies agreed within 0.13 meV per atom in nine of ten, but about one magnetic run in fifty ended in another state."}, "notes": ["A learned potential took the relaxation's first steps, and DFT finished it. No distortion of lower symmetry was looked for, except any that an order of spins or orbitals brings, so the crystal may be unstable against one.", "The hull is built from a list of measured and predicted phases of these elements, in the same method. Most of those were relaxed by a learned potential and then loosely by DFT, which in a few left the potential's cell as it was.", "In our tests the cohesive energies of 22 transition metals missed by 0.4 eV per atom on average, and a compound carries its elements' errors in proportion.", "The states at the Fermi level are averaged over about 0.1 eV.", "A label such as La1 counts that element's sites, in the structure's order.", "The formation energy is relative to double hcp La, fcc Rh and fcc Cu.", "Our list of phases has no other structure of this formula, so none was compared."], "structure": {"cell": {"a": 3.954, "b": 4.25, "c": 7.456}, "sites": [["La", "1a", 0, 0, 0], ["La", "1b", 0, 0.5, 0.4721], ["Rh", "1c", 0.5, 0, 0.323], ["Cu", "1c", 0.5, 0, 0.6595], ["Cu", "1d", 0.5, 0.5, 0.1426], ["Cu", "1d", 0.5, 0.5, 0.8178]], "relaxed_in": "r²SCAN", "before_relaxation": {"source": "a calculated one from the Alexandria database", "space_group": "Pmm2", "cell": {"a": 3.916, "b": 4.311, "c": 7.536}, "sites": [["La", "1a", 0, 0, 0], ["La", "1b", 0, 0.5, 0.4696], ["Rh", "1c", 0.5, 0, 0.3214], ["Cu", "1c", 0.5, 0, 0.6584], ["Cu", "1d", 0.5, 0.5, 0.141], ["Cu", "1d", 0.5, 0.5, 0.816]]}}, "values": {"formation_energy_eV_per_atom": -0.34, "energy_above_hull_meV_per_atom": 41, "cohesive_energy_eV_per_atom": 4.5, "band_gap_eV": 0.0, "states_at_fermi_level_per_eV_per_atom": 0.64, "unenhanced_sommerfeld_coefficient_mJ_per_K2_per_mol_of_atoms": 1.5, "density_g_per_cm3": 7.57, "volume_Å3_per_atom": 20.88, "magnetic_order": "none", "dimensions_of_bonding": 3, "is_polar": true, "nearest_neighbours_Å": {"Cu–Cu": 2.42, "Rh–Cu": 2.51, "La–Cu": 3.09, "La–Rh": 3.11}, "neighbours": {"La1": "10 Cu (4 at 3.09, 4 at 3.20 and 2 at 3.22 Å), 2 Rh at 3.12 Å and 2 La at 3.95 Å", "La2": "4 Rh at 3.11 Å, 8 Cu (2 at 3.15, 4 at 3.22 and 2 at 3.25 Å) and 2 La at 3.95 Å", "Rh": "3 Cu at 2.51 Å and 6 La (4 at 3.11 and 2 at 3.12 Å)", "Cu1": "2 Cu at 2.43 Å, 1 Rh at 2.51 Å and 6 La at 3.22 Å", "Cu2": "1 Cu at 2.42 Å, 2 Rh at 2.51 Å and 6 La (4 at 3.09 and 2 at 3.15 Å)", "Cu3": "3 Cu (1 at 2.42 and 2 at 2.43 Å) and 6 La (4 at 3.20 and 2 at 3.25 Å)"}, "shortest_distances_of_other_pairs_Å": {"Rh–Rh": 3.95}, "lowest_mixture_of_other_formulas": [{"formula": "LaCu2", "space_group": "P6/mmm", "share_of_atoms": 0.333, "formation_energy_eV_per_atom": -0.195, "structure_is_from": "the Materials Project"}, {"formula": "LaCu5", "space_group": "P6/mmm", "share_of_atoms": 0.333, "formation_energy_eV_per_atom": -0.137, "structure_is_from": "the Materials Project"}, {"formula": "LaRh", "space_group": "P6_3/mmc", "share_of_atoms": 0.333, "formation_energy_eV_per_atom": -0.812, "structure_is_from": "Alexandria"}], "energy_above_that_mixture_meV_per_atom": 41}, "notes_on_the_results": {"notes": ["No lower state came from starting with parallel or opposed spins."]}, "run_times": {"relaxation_and_ground_state": ["The learned potential PET-MAD, first guess at the structure, which DFT may not use (6 atoms): 13 s on 4 vCPUs (AMD EPYC).", "r²SCAN single point, 12 runs: from 10 s (6 atoms, 256 k-points, light settings) to 53 s (12 atoms, 140 k-points, spin-polarised, light settings) on 4 vCPUs (AMD EPYC), summing to 4.6 min.", "r²SCAN single point (12 atoms, 120 k-points, spin-polarised, light settings): 16 s on 16 vCPUs (AMD EPYC).", "r²SCAN relaxation (6 atoms, 320 k-points, 5 steps): 29 s on 4 vCPUs (AMD EPYC).", "r²SCAN relaxation (6 atoms, 720 k-points, 5 steps): 24 s on 16 vCPUs (AMD EPYC).", "r²SCAN single point with band energies (6 atoms, 336 k-points, bands at 296 k-points): 11 s on 16 vCPUs (AMD EPYC).", "Together these used 35 vCPU-minutes."]}}